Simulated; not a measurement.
{"property": "capture of carriers at a defect's level", "host": "β-Ga₂O₃", "formula": "Ga2O3", "space_group": "C2/m", "defect": "Ca on a site of Ga next to a vacancy of Ga", "symbol": "Ca_Ga–v_Ga", "level": "(-2/-3)", "lies_on": "site 1 of Ga's 2 kinds (4 O at a mean 1.84 Å in the crystal) and site 2 of Ga's 2 kinds (6 O at a mean 2.00 Å in the crystal)", "method": "Every value is calculated by DFT, and not measured, in our plane-wave PAW DFT code. Each is under its method's name: the screened hybrid HSE06; DD-r²SCAN, which is r²SCAN with a share of 1/ε∞ = 0.265 of unscreened exact exchange; the middle-range hybrid HISS; or plain r²SCAN, whose gap is too narrow. The cell has 170 sites, on r²SCAN's lattice, with one mean-value k-point and smooth cutoffs centred on 510 eV (HSE06 and HISS) and 540 eV (DD-r²SCAN and r²SCAN). Each charge's start came from a search of many sites, shapes and spins in r²SCAN and HSE06, on an earlier build. HSE06 relaxed those starts. To find two states that a downhill path joins, one charge's structure is then given the other charge and relaxed. Each method relaxed both states at those spins, and followed each along the line through the minima, with closed shells kept unpolarised. Lower electronic states were searched for at both minima's structures, and not at the other points. The points take a looser SCF tolerance than the default, which moved a test's energy by under 0.2 meV. Where the carrier leaves its orbital on the defect, the difference of the two curves is extended as a straight line. Levels have Kumagai and Oba's correction (Phys. Rev. B 89, 195205), and count from that method's own band edges. The ions beyond the cell are added, as a second vibration that a point charge displaces, to the relaxation energies, Huang–Rhys factors, light, barriers and cross-sections. Cross-sections follow Alkauskas, Yan and Van de Walle (Phys. Rev. B 90, 075202), on each method's anharmonic curves. All take HSE06's electron–phonon coupling with the bands within 26 meV of the edge, uncorrected for the cell's charge, and a point charge's Sommerfeld factor at HSE06's harmonic mean mass. That analysis is by our own code. There is no spin–orbit coupling, dispersion term, vibrational entropy or narrowing of the gap by vibrations.", "lab_check": {"result": "This kind missed most of the marks that were set before it was compared with measurements. Only its levels passed. The figures are HSE06's, mostly for Si, Ge and GaN, and no gate oxide or silicon nitride was checked.", "levels": "Passed in HSE06 and DD-r²SCAN, and missed in the other two. 55 of 57 were found, and missed by 0.13 eV on average (10% of the gap), and by up to 0.67. DD-r²SCAN's missed by 0.13, HISS's by 0.18 and r²SCAN's by 0.28. Differences within a host missed by 0.14 eV, which is 90% of their mean size, though those over 0.2 eV had the right sign in 93% of pairs. The only three in oxides (Ga₂O₃ and ZnO) were all about 0.4 eV too shallow (34 to 71% of their depth). HSE06's gaps of GaN and AlN are 8% too narrow, and the other hybrids' 5 to 16% too wide. Oxides' gaps may be further off.", "relaxation_energies": "Missed. 20 were too large by 0.17 eV on average (53% of the measured mean), as an offset and not a factor, and the other hybrids' were larger still. In GaN about 0.07 eV of that comes from how the measured ones are defined. Changes within a host were good to 28%, and those over 0.1 eV had the right sign in 96% of pairs. Ten phonon energies were 37% too low, largely as they leave out the ions beyond the cell.", "light": "Missed. All 16 energies were too low, by 0.45 eV on average (17%; DD-r²SCAN's missed by 12% and HISS's by 11%) and by up to 1.3 in ZnO, though changes over 0.2 eV within a host all had the right sign. Ten widths in GaN were within 11% on average, but their order was unreliable.", "cross_sections": "Missed badly. 30 of 44 got a value. The 16 that release under three times their relaxation energy were off by a median factor of 10, and by up to 10⁵. The other 14 were off by a median factor of about 6,000, and by up to 10¹⁰ or more, nearly all too low, as were all 7 at attractive centres.", "barriers": "Missed. The cross-sections' own had a value for only 11, which missed by 0.02 eV on average, or as much as their size. Of the 16 classical barriers on the curves, 8 were under 0.1 eV, and the rest were 0.12 to 2.3 eV. So a high barrier or a small cross-section here doesn't show that the real capture is slow."}, "known_error": "A random sample, of 69 levels of 25 defects, was repeated in HSE06 in a cell about twice as large, at one k-point. In gaps over 2 eV the levels moved by 0.3% of the gap on average, the relaxation energies by 1.5% of their mean and the barriers by 5% of theirs. In narrower gaps those were 1.3%, 7% and 27%, the last mostly in a few cases. Cross-sections typically moved under twofold, but at worst by over 10⁵ (in Ge). By the later, fuller set of those repeats, about one in nine distances between the minima, and one in seven Huang–Rhys factors, moved by 10% or more. Searching 26 crossings in all coordinates changed their barriers by about 20% of their mean, and lowered 5 by over 0.1 eV. In a small cell, VASP's HSE06 repeated 172 sums of the two relaxation energies to 0.3% of their mean in the wider gaps, and to 0.5% in the narrower. In one more it ended in another electronic state, and was 55% higher. A barrier that rests on an extended curve is rough. Searching 61 defects again, with three times the random moves, found a lower state at 7 of their 183 stable charges (4%).", "definitions": "Q is the mass-weighted distance along the straight line from the higher charge's minimum (x = 0) to the lower's (x = 1). A charge's relaxation energy is its energy at the other's structure above its own minimum. Its phonon energy is from the cell's curvature along Q about that minimum, and its Huang–Rhys factor counts the phonons in its relaxation. A barrier on the curves is the least classical energy at which the two states meet, with the carrier at its band's edge. Tunnelling or a crossing off the line can make a real activation energy far lower, and a repulsive centre's field adds to it. Marcus's is (released − λ)²/4λ, for the mean relaxation energy λ, where the two are within twofold. A capture is inverted if it releases more than the final charge's relaxation energy. Light's energies are vertical ones, between the level and that band's edge. They're given where they lie in the gap and both charges keep the carrier on the defect, and don't show that it glows. A width is at half height, for a Gaussian. It takes one vibration along the line for all those in the cell, and so is narrower than they would give wherever soft and stiff ones both take part. A cross-section is for direct capture by many phonons alone, into one final structure, and is the coefficient over √(3kT/m), with the density-of-states mass. It leaves out capture through excited or hydrogen-like states, other vibrations, Auger capture and light, so a real one can be far larger. The carrier is taken to be in its band, though many oxides trap holes by themselves. A host's atom between the sites, with an empty site beside it, has sometimes just swung aside by about 1 Å, with its bonds whole. A small v is a vacancy.", "notes_with_values_in_HSE06_unless_they_name_another_method": ["In this host HSE06 traps a hole with no defect, about 0.24 eV from its band's edge. So a defect binds one only by as much as its level is deeper than that.", "Some of these results are doubtful; see the notes after them."], "band_gap_eV": {"HSE06": 4.21, "DD-r²SCAN": 5.54, "HISS": 5.39, "r²SCAN": 3.02}, "level_above_valence_band_eV": {"HSE06": 1.67, "DD-r²SCAN": 2.47, "HISS": 2.29, "r²SCAN": 0.9}, "distance_between_the_minima_u½Å": {"HSE06": 2.45, "DD-r²SCAN": 2.55, "HISS": 2.62, "r²SCAN": 2.02}, "longest_move_of_an_atom_Å": {"HSE06": 0.14, "DD-r²SCAN": 0.15, "HISS": 0.15, "r²SCAN": 0.12}, "part_of_each_relaxation_energy_from_ions_beyond_the_cell_eV": 0.3, "states": [{"charge": -2, "net_spin_μB": 0, "structure_in_HSE06": "One Ga lies between the sites, with 6 O at 1.88 to 2.15 Å. One Ga lies between the sites, with 6 O at 1.91 to 2.10 Å. One Ca lies on a 6-fold site of Ga, with 6 O at 2.18 to 2.36 Å. A 4-fold site of Ga is empty, 1.97 Å from the Ga, 1.99 Å from the Ga and 3.07 Å from the Ca. A 4-fold site of Ga is empty, 1.66 Å from the Ga, 4.62 Å from the Ga and 6.46 Å from the Ca. A 4-fold site of Ga is empty, 4.63 Å from the Ga, 1.62 Å from the Ga and 5.27 Å from the Ca.", "relaxation_is_a_rough_one_from_an_extended_curve_in": "r²SCAN", "relaxation_energy_eV": {"HSE06": 1.07, "DD-r²SCAN": 1.34, "HISS": 1.42, "r²SCAN": 0.55}, "phonon_energy_meV": {"HSE06": 35, "DD-r²SCAN": 37, "HISS": 37, "r²SCAN": 29}, "Huang_Rhys_factor": {"HSE06": 26.0, "DD-r²SCAN": 32.0, "HISS": 35.0, "r²SCAN": 13.0}}, {"charge": -3, "net_spin_μB": 1, "structure_in_HSE06": "One Ga lies between the sites, with 6 O at 1.87 to 2.18 Å. One Ga lies between the sites, with 6 O at 1.90 to 2.09 Å. One Ca lies on a 6-fold site of Ga, with 6 O at 2.18 to 2.35 Å. A 4-fold site of Ga is empty, 2.01 Å from the Ga, 1.98 Å from the Ga and 3.08 Å from the Ca. A 4-fold site of Ga is empty, 1.62 Å from the Ga, 4.61 Å from the Ga and 6.46 Å from the Ca. A 4-fold site of Ga is empty, 4.66 Å from the Ga, 1.63 Å from the Ga and 5.27 Å from the Ca.", "relaxation_energy_eV": {"HSE06": 1.35, "DD-r²SCAN": 1.47, "HISS": 1.53, "r²SCAN": 0.92}, "phonon_energy_meV": {"HSE06": 40, "DD-r²SCAN": 41, "HISS": 41, "r²SCAN": 40}, "Huang_Rhys_factor": {"HSE06": 30.0, "DD-r²SCAN": 32.0, "HISS": 34.0, "r²SCAN": 19.0}}], "electron_capture": {"reaction": "Ca_Ga–v_Ga(-2) + e⁻ → Ca_Ga–v_Ga(-3)", "centre": "repulsive", "energy_released_eV": {"HSE06": 2.54, "DD-r²SCAN": 3.07, "HISS": 3.1, "r²SCAN": 2.12}, "barrier_rests_on_an_extended_curve_in": "HSE06, DD-r²SCAN, HISS and r²SCAN", "barrier_on_the_curves_eV": {"r²SCAN": "0.3 to 0.5, by whether the extension is straight or follows the carrier's eigenvalue, whose 0.3 is usually the nearer"}, "Marcus's_barrier_eV": {"HSE06": 0.36, "DD-r²SCAN": 0.5, "HISS": 0.45, "r²SCAN": 0.65}, "emitted_light_eV": {"HSE06": 1.19, "DD-r²SCAN": 1.61, "HISS": 1.57, "r²SCAN": 1.2}, "its_width_at_0_K_eV": {"HSE06": 0.59, "DD-r²SCAN": 0.61, "HISS": 0.62, "r²SCAN": 0.48}, "absorbed_light_that_frees_the_carrier_eV": {"HSE06": 3.61, "DD-r²SCAN": 4.42, "HISS": 4.52}, "direct_multiphonon_cross_section_at_300_K_cm²": {"HSE06": 2.5e-21, "DD-r²SCAN": 3.7e-23, "HISS": 7.6e-23}, "its_range_among_the_hybrids_in_decades": 1.8, "in_HSE06": {"coupling_eV_per_u½Å": 0.041, "coupling_taken_at": "Ca_Ga–v_Ga(-2)", "Sommerfeld_factor_at_300_K": 0.0013, "coefficient_at_300_K_cm³_per_s": 5.5e-14, "cross_section_cm²": {"150 K": 5.7e-23, "450 K": 2.5e-20}, "its_activation_energy_near_300_K_eV": 0.15}}, "hole_capture": {"reaction": "Ca_Ga–v_Ga(-3) + h⁺ → Ca_Ga–v_Ga(-2)", "centre": "attractive", "energy_released_eV": {"HSE06": 1.67, "DD-r²SCAN": 2.47, "HISS": 2.29, "r²SCAN": 0.9}, "barrier_rests_on_an_extended_curve_in": "HSE06, DD-r²SCAN, HISS and r²SCAN", "barrier_on_the_curves_eV": {"HSE06": "0.0 to 0.2, by where the extension begins", "r²SCAN": 0.07}, "Marcus's_barrier_eV": {"HSE06": 0.04, "DD-r²SCAN": 0.2, "HISS": 0.11, "r²SCAN": 0.01}, "emitted_light_eV": {"HSE06": 0.6, "DD-r²SCAN": 1.13, "HISS": 0.87}, "its_width_at_0_K_eV": {"DD-r²SCAN": 0.56, "HISS": 0.58}, "absorbed_light_that_frees_the_carrier_eV": {"HSE06": 3.02, "DD-r²SCAN": 3.93, "HISS": 3.82, "r²SCAN": 1.82}, "doubts_on_the_cross_section": "An attractive centre often captures much faster through its hydrogen-like states. A value over 1.1e-14 cm² passes what s-wave scattering allows at 300 K, so it only shows that the capture is very fast.", "direct_multiphonon_cross_section_at_300_K_cm²": {"DD-r²SCAN": 3.4e-16, "HISS": 6.9e-15, "r²SCAN": 6.4e-14}, "its_range_among_the_hybrids_in_decades": 1.3, "in_HSE06": {"coupling_eV_per_u½Å": 0.012, "coupling_taken_at": "Ca_Ga–v_Ga(-2)", "Sommerfeld_factor_at_300_K": 84.0}}, "agreement_between_methods": {"the_level_lies": {"in the gap's lower half": "HSE06, DD-r²SCAN, HISS and r²SCAN"}, "the_lower_barrier_on_the_curves_is": {"the hole's": "DD-r²SCAN and HISS"}, "the_electron's_capture_is": {"inverted": "HSE06, DD-r²SCAN, HISS and r²SCAN"}, "the_hole's_capture_is": {"inverted": "HSE06, DD-r²SCAN, HISS and r²SCAN"}, "range_of_λ_among_the_hybrids_as_percent_of_its_mean": 20}, "atoms_in_HSE06": {"orbital_that_takes_the_carrier": "By Löwdin's projections at x = 0.5 and one k-point, which can make like atoms differ, it has 72% on O12 (mostly p), 6% on O14 (mostly p) and 5% on O13 (mostly p), and 2% on the half of the atoms that is furthest from the defect.", "bonds_and_near_distances_that_change_most_Å_from_-2_to_-3": ["O12–Ga5 2.089 → 1.938", "O12–Ga4 2.049 → 1.918", "Ga3–O12 2.007 → 1.878", "Ga3–O16 1.922 → 2.001", "O15–Ga5 1.908 → 1.986", "Ga6–O13 2.072 → 2.008", "O6–O7 2.930 → 2.979", "O6–O12 3.118 → 3.162", "O7–O12 3.123 → 3.162"], "shortest_distances_between_a_vacancy's_neighbours_Å": ["O–O 2.75 → 2.76 (3.04 in the perfect crystal)", "O–O 2.87 → 2.89 (2.95 in the perfect crystal)", "O–O 2.88 → 2.90 (2.95 in the perfect crystal)", "O–O 2.89 → 2.89 (2.96 in the perfect crystal)", "O–O 2.91 → 2.90 (2.96 in the perfect crystal)", "O–O 2.91 → 2.91 (2.95 in the perfect crystal)"], "columns": "atom | place at x = 0, in Å from the defect's middle | move to x = 1, in Å | moments at x = 0 and 1, in μB | Bader charges likewise", "nearest_atoms": ["Ca1 | -3.60 0.00 0.14 | 0.00 0.01 0.00 | 0.00 0.00 | 1.59 1.59", "Ga1 | 0.91 0.01 -1.64 | 0.03 0.00 -0.03 | 0.00 0.00 | 2.01 2.01", "Ga2 | 0.20 -0.01 1.50 | 0.00 0.00 -0.01 | 0.00 0.00 | 2.05 2.05", "O1 | 0.50 -1.37 -0.04 | 0.00 -0.01 0.00 | 0.00 0.00 | -1.36 -1.36", "O2 | 0.51 1.38 -0.05 | 0.00 0.00 0.00 | 0.00 0.00 | -1.36 -1.36", "O3 | 2.65 0.00 -0.93 | 0.00 -0.01 0.01 | 0.01 0.00 | -1.34 -1.33", "O4 | -0.18 1.47 2.67 | 0.01 0.00 -0.01 | -0.01 0.01 | -1.34 -1.34", "O5 | -0.17 -1.49 2.69 | 0.00 0.00 -0.01 | -0.01 0.01 | -1.34 -1.34", "O6 | 1.15 -1.46 -2.89 | -0.02 -0.03 0.01 | 0.01 0.00 | -1.34 -1.34", "O7 | 1.15 1.47 -2.89 | -0.02 0.02 0.01 | 0.01 0.00 | -1.34 -1.34", "O8 | -0.92 0.01 -2.18 | 0.01 0.00 0.00 | 0.00 0.00 | -1.34 -1.34", "O9 | -1.70 -0.01 1.25 | 0.00 0.00 -0.01 | 0.00 0.00 | -1.37 -1.37", "O10 | 2.15 0.00 1.61 | 0.00 0.00 0.01 | 0.00 0.00 | -1.36 -1.37", "O11 | 1.35 -0.02 4.84 | 0.01 0.00 0.00 | -0.87 0.87 | -0.73 -0.74", "O12 | 3.65 0.00 -4.06 | 0.00 0.00 -0.02 | 0.80 0.00 | -0.78 -1.31", "Ga3 | 5.46 -0.01 -3.20 | -0.14 0.00 -0.03 | 0.01 0.00 | 2.05 2.03", "Ga4 | 3.71 -1.56 -5.39 | 0.02 0.10 0.06 | 0.01 0.00 | 2.04 2.04", "Ga5 | 3.71 1.59 -5.41 | 0.02 -0.12 0.07 | 0.01 0.00 | 2.04 2.04", "O13 | 5.57 1.50 -4.66 | 0.05 0.08 0.00 | 0.04 0.00 | -1.33 -1.36", "O14 | 4.02 0.01 -6.50 | 0.04 0.00 -0.08 | 0.04 0.00 | -1.32 -1.35", "Ga6 | 5.41 3.02 -3.26 | 0.01 0.00 -0.01 | 0.00 0.00 | 2.05 2.05", "O15 | 4.04 3.10 -6.53 | -0.02 -0.05 0.03 | 0.00 0.00 | -1.35 -1.34", "O16 | 7.36 -0.01 -2.94 | -0.06 0.00 -0.01 | 0.00 0.00 | -1.35 -1.34"]}, "curves_in_HSE06": {"columns": "x | Q in u½Å | the cell's energy in eV above its own minimum, of Ca_Ga–v_Ga(-2) | of Ca_Ga–v_Ga(-3). Brackets mark a point that the curve leaves out, as one charge's electrons are changing their state there or before it, and a dash one that wasn't obtained.", "points": ["-1.73 | -4.25 | 2.594 | (4.083)", "-1.26 | -3.09 | 1.395 | (2.919)", "-0.82 | -2.01 | 0.596 | (2.154)", "-0.40 | -0.97 | 0.141 | (1.728)", "0.00 | 0.00 | 0.000 | 1.053", "0.25 | 0.61 | 0.056 | 0.606", "0.50 | 1.23 | 0.220 | 0.276", "0.75 | 1.84 | 0.479 | 0.071", "1.00 | 2.45 | (0.774) | 0.000", "1.35 | 3.32 | (1.036) | 0.150", "1.70 | 4.18 | – | 0.614", "2.05 | 5.02 | – | 1.416", "2.40 | 5.88 | – | 2.619"]}, "host_crystal": {"primitive_cell_Å": ["0.0000 3.0398 0.0000", "-1.3888 0.0000 5.6410", "6.1283 -1.5199 0.0022"], "supercell_matrix": [[-2, -2, -1], [-4, 1, 0], [1, -1, -2]], "nearest_image_Å": 12.6, "means_over_directions_in_r²SCAN": {"optical_permittivity": 3.78, "static_permittivity": 11.0, "mean_longitudinal_optical_phonon_meV": 80}, "masses_of_one_band_and_valley_in_HSE06": {"electron": {"density_of_states": 0.27, "harmonic_mean": 0.27}, "hole": {"density_of_states": 3.7, "harmonic_mean": 3.6}}}, "notes_on_the_results": {"notes_with_values_in_HSE06_unless_they_name_another_method": ["This Ca_Ga–v_Ga(-2) lies 0.74 eV above the lowest that was found at that charge, and so is metastable. The level between the two charges' lowest states is at 2.41 eV from the valence band's edge.", "Ca_Ga–v_Ga(-2) is never the lowest charge (a negative U), by at least 0.04 eV: -1 and -3 are equal at 2.45 eV from the valence band's edge.", "Ca_Ga–v_Ga(-2) has opposed moments, and may be a broken-symmetry stand-in for its true spin state.", "In the search for starts this pair at -3 lay above its separated parts at every Fermi level, so there it isn't bound, and would last only while they can't move.", "In HSE06, DD-r²SCAN, HISS and r²SCAN the charge correction of Ca_Ga–v_Ga(-3) is large or fits poorly, so the level is less sure.", "In HSE06, DD-r²SCAN, HISS and r²SCAN Ca_Ga–v_Ga(-3) changes its electronic state on the way to the conduction band, probably as its remaining hole hops to the carrier's atom. Its curve is extended from before that change.", "In HSE06 the carrier changes its orbital on the defect between the minima. The curves keep to one orbital, so barriers beyond that change are less sure."]}, "run_times": ["HSE06 relaxation and search for lower electronic states in our DFT code, 4 runs (169 atoms): 22 to 84 s each on one H100.", "HSE06 in our DFT code: both charges' relaxations, the points of both curves, and the searches for lower electronic states (169 atoms): 367 s on one H100.", "HSE06 relaxation of the perfect supercell, and band edges in the primitive cell, in our DFT code (170 atoms): 19 s on one H200.", "HSE06 electron–phonon couplings with the band edges in our DFT code (169 atoms): 236 s on one H100.", "DD-r²SCAN in our DFT code: both charges' relaxations, the points of both curves, and the searches for lower electronic states (169 atoms): 371 s on one H100.", "DD-r²SCAN relaxation of the perfect supercell, and band edges in the primitive cell, in our DFT code (170 atoms): 17 s on one H200.", "HISS in our DFT code: both charges' relaxations, the points of both curves, and the searches for lower electronic states (169 atoms): 469 s on one H100.", "HISS relaxation of the perfect supercell, and band edges in the primitive cell, in our DFT code (170 atoms): 51 s on one H200.", "r²SCAN in our DFT code: both charges' relaxations, the points of both curves, and the searches for lower electronic states (169 atoms): 1,639 s on 32 vCPUs (AMD EPYC 9755).", "r²SCAN relaxation of the perfect supercell, and band edges in the primitive cell, in our DFT code (170 atoms): 20 s on 32 vCPUs (AMD EPYC)."]}